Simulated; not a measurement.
{"formula": "La2NiRh4Sn3", "space_group": "P-4m2", "property": "relaxed structure and formation energy", "method": {"name": "r²SCAN", "program": "dft", "known_error": "On magnetic metals in our tests, it missed measured formation enthalpies by 0.08 eV per atom and volumes by 2% on average. Its competing phases and elements may have used any of our builds. Put on one zero, their energies agreed within 0.13 meV per atom in nine of ten, but about one magnetic run in fifty ended in another state."}, "notes": ["A learned potential took the relaxation's first steps, and DFT finished it. No distortion of lower symmetry was looked for, except any that an order of spins or orbitals brings, so the crystal may be unstable against one.", "The values with spin–orbit coupling rest on a further run, with no atom moved and the spins started along c. All the others leave it out.", "The hull is built from a list of measured and predicted phases of these elements, in the same method. Most of those were relaxed by a learned potential and then loosely by DFT, which in a few left the potential's cell as it was.", "In our tests the cohesive energies of 22 transition metals missed by 0.4 eV per atom on average, and a compound carries its elements' errors in proportion.", "The states at the Fermi level are averaged over about 0.1 eV.", "A label such as Rh1 counts that element's sites, in the structure's order.", "The formation energy is relative to double hcp La, ferromagnetic fcc Ni, fcc Rh and grey Sn.", "Our list of phases has no other structure of this formula, so none was compared.", "r²SCAN puts grey tin, the reference for Sn, about 0.1 eV per atom too far below white tin, the metal (against the real difference in Mehl et al., arXiv:2010.07168). So a metal's formation energy can be about 0.1 eV too high for each Sn atom, as our fit to measured intermetallics also finds, with a wide scatter. That changes its energy above the hull only where elemental Sn is a competing phase.", "r²SCAN can give a metal moments that are too large, or that the real one lacks, and can choose the wrong order."], "caution": "Some of these results are doubtful; see the notes after them.", "values": {"formation_energy_eV_per_atom": -0.661, "energy_above_hull_meV_per_atom": 77, "cohesive_energy_eV_per_atom": 5.07, "band_gap_eV": 0.0, "states_at_fermi_level_per_eV_per_atom": 0.62, "unenhanced_sommerfeld_coefficient_mJ_per_K2_per_mol_of_atoms": 1.46, "density_g_per_cm3": 8.84, "volume_Å3_per_atom": 20.74, "magnetic_order": "ferromagnetic", "kind_of_order_is_decided_in_this_method": false, "net_moment_μB_per_formula_unit": 0.64, "formation_energy_with_spin_orbit_eV_per_atom": -0.661, "band_gap_with_spin_orbit_eV": 0.0, "states_at_fermi_level_with_spin_orbit_per_eV_per_atom": 0.62, "dimensions_of_bonding": 3, "is_polar": false, "nearest_neighbours_Å": {"Ni–Rh": 2.6, "Rh–Sn": 2.6, "La–Rh": 3.31}, "neighbours": {"La": "8 Rh (4 at 3.31 and 4 at 3.58 Å), 6 Sn (4 at 3.39 and 2 at 3.40 Å) and 2 Ni at 3.40 Å", "Ni": "4 Rh at 2.60 Å, 4 Sn at 3.09 Å and 4 La at 3.40 Å [distorted cuboctahedron]", "Rh1 and Rh2": "4 Sn at 2.60 Å, 4 Rh at 3.09 Å and 4 La at 3.58 Å", "Rh3": "2 Ni at 2.60 Å, 3 Sn (2 at 2.60 and 1 at 2.62 Å) and 4 La at 3.31 Å", "Sn1": "4 Rh at 2.60 Å, 4 Ni at 3.09 Å and 4 La at 3.40 Å [distorted cuboctahedron]", "Sn2": "5 Rh (4 at 2.60 and 1 at 2.62 Å) and 4 La at 3.39 Å"}, "lowest_mixture_of_other_formulas": [{"formula": "LaRh3Sn2", "space_group": "P6mm", "share_of_atoms": 0.6, "formation_energy_eV_per_atom": -0.762, "structure_is_by_analogy": true}, {"formula": "LaRhSn", "space_group": "P-62m", "share_of_atoms": 0.3, "formation_energy_eV_per_atom": -0.937, "structure_is_from": "the Materials Project"}, {"formula": "Ni", "share_of_atoms": 0.1}], "energy_above_that_mixture_meV_per_atom": 77}, "structure": {"cell": {"a": 4.363, "c": 10.894}, "sites": [["La", "2g", 0, 0.5, 0.2398], ["Ni", "1a", 0, 0, 0], ["Rh", "1c", 0.5, 0.5, 0.5], ["Rh", "1d", 0, 0, 0.5], ["Rh", "2g", 0, 0.5, 0.8709], ["Sn", "1b", 0.5, 0.5, 0], ["Sn", "2g", 0, 0.5, 0.6305]], "relaxed_in": "r²SCAN", "before_relaxation": {"source": "a calculated one from the Alexandria database", "space_group": "P-4m2", "cell": {"a": 4.352, "c": 11.162}, "sites": [["La", "2g", 0, 0.5, 0.2356], ["Ni", "1a", 0, 0, 0], ["Rh", "1c", 0.5, 0.5, 0.5], ["Rh", "1d", 0, 0, 0.5], ["Rh", "2g", 0, 0.5, 0.8667], ["Sn", "1b", 0.5, 0.5, 0], ["Sn", "2g", 0, 0.5, 0.631]]}}, "notes_on_the_results": {"notes": ["Another state ties with parallel spins, which are shown by convention.", "The magnetic order is undecided, since the lowest states are too close to rank with confidence."]}, "run_times": {"relaxation_and_ground_state": ["The learned potential PET-OMat, first guess at the structure, which DFT may not use (10 atoms): 12 s on 4 vCPUs (AMD EPYC).", "r²SCAN single point, 8 runs: from 10 s (10 atoms, 144 k-points, light settings) to 48 s (20 atoms, 72 k-points, spin-polarised, light settings) on 4 vCPUs (AMD EPYC), summing to 3.0 min.", "r²SCAN single point, 6 runs (spin-polarised): from 17 s (10 atoms, 432 k-points) to 59 s (20 atoms, 256 k-points) on 16 vCPUs (AMD EPYC), summing to 2.7 min.", "r²SCAN relaxation, 2 runs (10 atoms, 196 k-points, 6 steps): 24 s and 32 s (spin-polarised) on 16 vCPUs (AMD EPYC).", "r²SCAN single point, 2 runs (20 atoms, 72 k-points, spin-polarised, light settings): 5.2 to 6.3 min each on 4 vCPUs (AMD EPYC).", "r²SCAN single point (40 atoms, 64 k-points, spin-polarised, light settings): 7.7 min on 16 vCPUs (AMD EPYC).", "r²SCAN single point with band energies (10 atoms, 512 k-points, bands at 121 k-points, spin-polarised): 33 s on 16 vCPUs (AMD EPYC).", "r²SCAN single point with density of states (10 atoms, 147 k-points, 1,176-point k-mesh for the density of states, spin-polarised): 22 s on 16 vCPUs (AMD EPYC).", "r²SCAN+SOC single point with density of states (10 atoms, 147 k-points, 1,176-point k-mesh for the density of states): 48 s on 16 vCPUs (AMD EPYC).", "Together these used 4.5 vCPU-hours."]}}